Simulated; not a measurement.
{"formula": "DyRuSi", "space_group": "Pnma", "property": "orbital make-up of the electronic states", "method": {"name": "r²SCAN, with Löwdin's projections of the states", "program": "our DFT code", "known_error": "In our tests on 61 crystals, our DFT code and VASP agreed within 0.05 eV on a centre and 1 point on a share nine times in ten, but another choice of orbitals often changes a share by 10 to 60% of itself, and typically moves a centre by 0.1 eV, or by 0.3 for an early metal's d and 0.7 for a metal's p."}, "notes": ["Our DFT code projects the states on free atoms' orbitals, made orthogonal by Löwdin's method, and our own script averages over energy, so counts and shares are approximate.", "A shell's centre is the mean energy of the middle 80% of its filled states, over all its element's atoms, and its marks are the means around their 10% and 90% points. Its count includes its share of the bonds, so a formally empty shell has one too.", "Energies are from the Fermi level, and states are counted down to −12 eV, or −17 for Dy 5d and Si 3p. A shell may have gaps between its marks, so its centre is a mean and needn't be a level. Weight in a distant band can pull a mark far out, and the centre too.", "Densities of states are of both spins, and are converged to about 5%, except beside narrow peaks and in dips. Those at the Fermi level are averaged over about 0.1 eV, so beside a steep edge they take in its tail.", "The rest of the states lies in shells that aren't named, such as most elements' outer s, or in no orbital, as between the atoms. Most metals' empty p shells aren't projected on, so their neighbours' counts and shares take in part of that weight.", "The d shell of Dy is wide enough to take in part of the neighbours' states, so its weight in the filled states and at the Fermi level can be too high.", "The remaining notes are on the crystal's structure and ground state.", "A real form can lie above another if it is made at high pressure or temperature. DFT can also misrank two forms, as r²SCAN puts rutile above anatase, and hcp Co above bcc.", "Dy is calculated as trivalent, with its 4f electrons held in the core, so their moment and levels are left out. Its PAW file is pslibrary's, regenerated with an added f projector that was set by agreement with VASP."], "caution": "The crystal's structure or ground state is in some doubt; see the notes after the results.", "values": {"filled_shells": {"Dy 5d": {"electrons_per_atom": 2.2, "centre_eV": -2.44, "lower_mark_eV": -6.8, "upper_mark_eV": -0.3}, "Ru 4d": {"electrons_per_atom": 7.5, "centre_eV": -2.26, "lower_mark_eV": -4.3, "upper_mark_eV": -0.7}, "Si 3p": {"electrons_per_atom": 2.7, "centre_eV": -3.2, "lower_mark_eV": -4.7, "upper_mark_eV": -0.7}}, "states_at_the_fermi_level_per_eV_per_atom": 0.75, "mean_states_per_eV_per_atom_in_ranges_from_the_fermi_level": {"−1.5 to 0 eV": 0.86, "−0.3 to 0 eV": 0.86, "0 to 0.3 eV": 0.44, "0 to 1.5 eV": 0.41}, "shares_at_the_fermi_level_percent": {"Ru 4d": 37, "Dy 5d": 33, "Si 3p": 23, "the rest": 8}, "states_at_the_fermi_level_per_eV_per_atom_of_its_element": {"Dy 5d": 0.74, "Ru 4d": 0.82, "Si 3p": 0.51}}, "structure": {"cell": {"a": 6.982, "b": 4.337, "c": 7.013}, "sites": [["Dy", "4c", 0.0165, 0.25, 0.1865], ["Ru", "4c", 0.3481, 0.25, 0.9326], ["Si", "4c", 0.1941, 0.25, 0.6064]], "relaxed_in": "r²SCAN", "starting_structure": "a calculated one from the Materials Project"}, "ground_state": {"method": "r²SCAN", "program": "our DFT code", "energy_above_hull_meV_per_atom": 7, "magnetic_order_without_4f_moments": "none"}, "notes_on_the_results": {"notes": ["Within 1.5 eV of the Fermi level the density of states, per eV and atom and averaged over about 0.1 eV, is highest (1.23) at −1.45 eV. Within 1.5 eV of the Fermi level it is lowest (0.32) at +0.35 eV.", "The remaining notes are on the crystal's structure and ground state.", "The crystal lies 7 meV per atom above another structure of this formula, one built by analogy with a form of GdRuSi, in space group P4/nmm."]}, "run_times": {"this_property": ["Our DFT code, r²SCAN single point with density of states (12 atoms, 200 k-points, 1,500-point k-mesh for the density of states): 26 s on 16 vCPUs (AMD EPYC)."]}}